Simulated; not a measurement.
{"formula": "Pt12GaSn3", "space_group": "P4/mmm", "property": "plasma frequency and Fermi velocity", "method": {"name": "r²SCAN", "program": "The DFT code and BoltzTraP2 26.3.1", "known_error": "In our tests on 28 metals, its plasma frequencies missed the measured ones by 13% in the median and were mostly too high, most of all in the magnets Fe and FeSn, at 1.7 and 2.6 times the measured."}, "notes": ["BoltzTraP2 interpolated the bands from 546 irreducible k-points. The sums over the Fermi surface are at 300 K, without spin–orbit coupling. The plasma frequency is Drude's, unscreened. All electrons are taken to have one mean free path λ, which isn't calculated. Correlations that make electrons heavier are left out."], "structure": {"cell": {"a": 3.999, "c": 15.964}, "sites": [["Pt", "1a", 0, 0, 0], ["Pt", "1b", 0, 0, 0.5], ["Pt", "2g", 0, 0, 0.2468], ["Pt", "4i", 0, 0.5, 0.1187], ["Pt", "4i", 0, 0.5, 0.373], ["Ga", "1c", 0.5, 0.5, 0], ["Sn", "1d", 0.5, 0.5, 0.5], ["Sn", "2h", 0.5, 0.5, 0.2442]], "relaxed_in": "r²SCAN", "starting_structure": "a calculated one from the Alexandria database"}, "values": {"plasma_frequency_eV": 2.06, "rms_fermi_velocity_1e5_m_per_s": 2.76, "resistivity_times_mean_free_path_1e-16_ohm_m2": 34.6, "lowest_plasma_frequency_eV": 1.3, "highest_plasma_frequency_eV": 2.36, "resistivity_times_mean_free_path_along_best_axis_1e-16_ohm_m2": 26.9, "resistivity_times_mean_free_path_along_worst_axis_1e-16_ohm_m2": 79.9}, "ground_state": {"method": "r²SCAN", "program": "dft", "energy_above_hull_meV_per_atom": 0, "magnetic_order": "none"}, "notes_on_the_results": {"notes": ["The plasma frequency is 2.36 eV in the ab plane and 1.30 along c, with a root mean square of 2.06. On their own k-mesh, these sums have 0.34 states per eV and atom at the Fermi level.", "The resistivity times λ is 26.9 × 10⁻¹⁶ Ω m² in the ab plane and 79.9 along c, with a harmonic mean of 34.6.", "The remaining notes are on the crystal's structure and ground state.", "Spin–orbit coupling takes the ground state's density of states at the Fermi level from 0.35 to 0.43 per eV per atom."]}, "run_times": {"this_property": ["r²SCAN single point with band energies, 7 runs (16 atoms, 196 k-points): from 13 s (bands at 98 k-points) to 2.2 min (bands at 320 k-points) on 16 vCPUs, summing to 5.8 min.", "BoltzTraP2, band interpolation and Boltzmann transport, 4 runs (16 atoms, 9 bands): from 2 s (207 irreducible k-points) to 4 s (546 irreducible k-points) on 4 vCPUs (AMD EPYC), summing to 14 s.", "Together these used 93 vCPU-minutes."]}}